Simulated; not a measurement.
{"reaction": "SiF4(py) → SiF4 + pyridine", "what": "Loss of py from tetrafluoro(pyridine)silicon as a neutral molecule, in the gas", "ligands": {"py": "pyridine"}, "about": "Each species is calculated as one uncharged molecule in vacuum, in its lowest form found, whatever its form in a real solid, liquid or vapour. Molecules are chosen to fill series, and some have never been made.", "series": ["Loss of py from MF4(py) as a neutral molecule, in the gas", "Loss of L from SiF4L as a neutral molecule, in the gas"], "method": {"program": "The DFT code, in Gaussian basis sets, with all electrons and scalar relativity (X2C).", "structures": "Shapes, conformers and spins were searched with the learned potential OrbMol-v2. The lowest few of each spin were then relaxed in PBE0-D3(BJ), which also gave the harmonic vibrations. That used x2c-TZVPPall on C and H, and the energies' basis on other atoms.", "energies": "Single points on those structures, each with a search for lower electronic states, in x2c-TZVPPall (quadruple zeta from K on) with added diffuse functions, and with no counterpoise correction. Open shells are unrestricted, and so is a singlet where that lowers it. Each species has the spin that is lowest in ωB97M-V, which is the main method. ωB97M(2) is a double hybrid.", "CCSD(T)": "On restricted Hartree–Fock orbitals, in x2c-TZVPPall, plus MP2's change on going to x2c-QZVPPall with added diffuse functions. Hf to Hg instead have cc-pwCVTZ-PP and cc-pwCVQZ-PP, with core potentials. The valence is correlated, with any shells just under it, and the rest is frozen. It isn't extrapolated to a complete basis.", "thermal_terms": "An ideal gas at 1 bar, of rigid rotors with PBE0-D3(BJ)'s unscaled harmonic vibrations. The entropy of modes under about 100 cm⁻¹ is damped by Grimme's formula. Only one conformer counts, so entropies and free energies of floppy molecules are rough. All the methods share these terms, and the spin–orbit shift.", "charges_and_bond_orders": "Intrinsic charges and spin populations come from the DFT code's own form of intrinsic atomic orbitals, and bond orders are Wiberg–Mayer indices in similar orbitals.", "spin_orbit_coupling": "Only degenerate radicals' first-order lowering is counted, from their PBE0 orbitals, or for a free atom from the DFT code's built-in PBE atom."}, "check_against_measurements": "This reaction counts as unchecked, as the check had too few cases like it. On 25 measured binding enthalpies of neutral ligands (mostly CO on transition metals, and amines and ethers on group 13), ωB97M-V is off by a mean of 13 kJ/mol (12%), and misses the marks that were set beforehand.", "check_of_the_search": "Of 139 random reactions that were searched again, with 2.5 times the effort and other random starts, 0 of 263 species and 2 of 32 saddles came out over 4 kJ/mol lower. The largest fall in a barrier was 41 kJ/mol (13%). The reaction enthalpies moved by a mean of 0.1 kJ/mol (0.04%). That leaves out 1 whose repeat hadn't ended.", "products_less_reactants": {"enthalpy_at_298_K_kJ_per_mol": {"ωB97M-V": 40.7, "PBE0-D3(BJ)": 40.2, "r²SCAN-D4": 42.9, "ωB97M(2)": 37.0, "CCSD(T)": 32.9}, "agreement": "The 5 values agree on its sign. They span 10 kJ/mol, or 25% of ωB97M-V's.", "its_parts_kJ_per_mol": {"ωB97M-V electronic energy": 47.6, "spin–orbit shift": 0.0, "PBE0-D3(BJ) zero-point energy": -6.7, "heating to 298 K": -0.2}, "PBE0-D3(BJ)_entropy_at_298_K_J_per_mol_K": 148, "ωB97M-V_Gibbs_energy_at_1_bar_kJ_per_mol": {"298 K": -3, "500 K": -35, "700 K": -66}, "D3(BJ)_dispersion's_part_of_PBE0's_value_kJ_per_mol": 11.9}, "the_broken_bond_in_PBE0-D3(BJ)": {"ligand": "py", "distances_Å": {"Si–N": 2.096}, "bond_order": 0.37, "relaxed_force_constant_N_per_m": 59, "ligand's_intrinsic_charge_e": 0.25, "ligand's_Bader_charge_e": 0.09, "electronic_energy_to_part_the_unrelaxed_fragments_kJ_per_mol": 145, "their_relaxation_afterwards_kJ_per_mol": {"the rest": -96, "the ligand": -1}}, "ceilings_on_the_rate": {"method": "A rough ceiling, as no path was searched: the equilibrium constant, times the rate at which the two products would rejoin if every collision of hard spheres 5 Å across did so, and at most kT/h. A barrier to rejoining, a change of spin or the need to line up makes the real rate lower, perhaps by powers of ten. It's the forward rate alone, in the high-pressure limit, so a small molecule at a reactor's pressure can be far slower, and a surface far faster. The rates aren't checked against measurements, and an error of 10 kJ/mol changes one 8-fold at 300 °C. The methods share their entropies, whose error can be tenfold too, and isn't in the spread.", "200 °C": {"log10_of_the_rate_per_s": {"ωB97M-V": 13.0, "PBE0-D3(BJ)": 13.0, "r²SCAN-D4": 12.9, "ωB97M(2)": 13.0, "CCSD(T)": 13.0}, "spread_across_methods_in_powers_of_ten": 0.1, "at the cap that kT/h sets": ["ωB97M-V", "PBE0-D3(BJ)", "ωB97M(2)", "CCSD(T)"]}, "300 °C": "In every method it's at the cap that kT/h sets, 10^13.1 per s, so the energies don't limit it.", "400 °C": "In every method it's at the cap that kT/h sets, 10^13.1 per s, so the energies don't limit it."}, "species": [{"species": "SiF4(py)", "name": "tetrafluoro(pyridine)silicon", "formula": "C5H5F4NSi", "spin": "singlet", "starts_relaxed": {"by the learned potential": 40, "by DFT, until clearly higher": 2}, "in_PBE0-D3(BJ)": {"bonds_to_the_centre": [{"ligand": "F", "count": 4, "distances_Å": {"Si–F": 1.596}, "bond_order": 0.64, "relaxed_force_constant_N_per_m": 486, "ligand's_intrinsic_charge_e": -0.57}, {"ligand": "py", "count": 1, "distances_Å": {"Si–N": 2.096}, "bond_order": 0.37, "relaxed_force_constant_N_per_m": 59, "ligand's_intrinsic_charge_e": 0.25}], "angles_degrees": {"F–Si–F": [96, 97, 117, 120], "F–Si–N": [83, 84, 180]}, "centre's_charge_e": {"intrinsic": 2.03, "Bader": 3.33}, "dipole_moment_D": 7.88, "highest_filled_level_eV": -8.72, "orbital_gap_eV": 6.6, "zero_point_energy_kJ_per_mol": 273.9, "entropy_at_298_K_J_per_mol_K": 417, "strongest_harmonic_infrared_bands_[cm⁻¹,km/mol]": [[410, 121], [426, 126], [716, 58], [850, 411], [954, 390]], "atoms_Å": "Si 0.000 0.000 0.000; F -0.400 1.508 -0.336; F 1.345 -0.226 0.829; F -1.015 -0.197 1.228; F -0.584 -1.187 -0.892; C 2.243 1.228 -1.476; C 3.164 1.504 -2.464; C 3.139 0.752 -3.628; C 2.191 -0.247 -3.755; C 1.302 -0.461 -2.718; N 1.328 0.263 -1.600; H 2.224 1.787 -0.550; H 3.886 2.295 -2.318; H 3.849 0.943 -4.423; H 2.131 -0.860 -4.644; H 0.543 -1.227 -2.767"}}, {"species": "SiF4", "name": "silicon tetrafluoride", "formula": "F4Si", "spin": "singlet", "starts_relaxed": {"by the learned potential": 16, "by DFT, until clearly higher": 3}, "in_PBE0-D3(BJ)": {"bonds_to_the_centre": [{"ligand": "F", "count": 4, "distances_Å": {"Si–F": 1.561}, "bond_order": 0.7, "relaxed_force_constant_N_per_m": 631, "ligand's_intrinsic_charge_e": -0.54}], "angles_degrees": {"F–Si–F": [109]}, "centre's_charge_e": {"intrinsic": 2.17, "Bader": 3.35}, "dipole_moment_D": 0.0, "highest_filled_level_eV": -12.8, "orbital_gap_eV": 12.28, "zero_point_energy_kJ_per_mol": 33.0, "entropy_at_298_K_J_per_mol_K": 284, "strongest_harmonic_infrared_bands_[cm⁻¹,km/mol]": [[379, 132], [1026, 688]], "atoms_Å": "Si 0.000 0.000 0.000; F -0.203 -1.107 -1.082; F -1.383 0.619 0.378; F 0.654 -0.628 1.271; F 0.932 1.117 -0.567"}}, {"species": "pyridine", "name": "pyridine", "formula": "C5H5N", "smiles": "c1ccncc1", "spin": "singlet"}], "run_times": ["search over shapes, conformers and spins, with the learned potential OrbMol-v2, 3 runs (5 to 16 atoms): 12 to 76 s each on 4 vCPUs (AMD EPYC).", "PBE0-D3(BJ) relaxations and vibrations, in the DFT code (16 atoms): 146 s on 8 vCPUs (AMD EPYC).", "single points in four functionals, with PBE0's charges and bond orders, in the DFT code (16 atoms): 107 s on 8 vCPUs (AMD EPYC).", "PBE0-D3(BJ) relaxations and vibrations, in the DFT code, 2 runs (5 to 11 atoms): 23 to 29 s each on 4 vCPUs (AMD EPYC).", "single points in four functionals, with PBE0's charges and bond orders, in the DFT code, 2 runs (5 to 11 atoms): 13 to 44 s each on 4 vCPUs (AMD EPYC).", "CCSD(T) in a triple-zeta basis, and MP2 in a quadruple-zeta one, in the DFT code, 2 runs (11 to 16 atoms): 17 to 629 s each on 16 vCPUs (AMD EPYC).", "CCSD(T) in a triple-zeta basis, and MP2 in a quadruple-zeta one, in the DFT code (5 atoms): 8 s on 8 vCPUs (AMD EPYC).", "PBE0-D3(BJ) single points of the two unrelaxed fragments, in the DFT code (5 atoms): 6 s on 4 vCPUs (AMD EPYC)."]}